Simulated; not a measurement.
{"formula": "CsNi(CN)2Cl", "space_group": "I4/mmm", "property": "band gap and magnetic moments under pressure", "method": {"name": "r²SCAN, from cells of slightly less and more volume with the shape and atoms relaxed, at 0 K", "program": "dft", "known_error": "In our tests of r²SCAN on nine mostly stiff crystals without moments, the gap's dE/d ln V was on average 1.0 eV from the measured one and its dE/dP 7 meV per GPa, though a soft crystal's error per GPa can be many times that, and those tests say nothing of a magnet's slopes."}, "notes": ["The remaining notes are on the crystal's structure and ground state.", "r²SCAN can choose the wrong magnetic order, or give one to a crystal that really has none."], "caution": "The crystal's structure or ground state is in some doubt; see the notes after the results.", "values": {"gap_slope_with_pressure_meV_per_GPa": -141, "gap_slope_with_log_volume_eV": 3.63, "least_direct_gap_slope_with_log_volume_eV": 2.97, "log_moment_slope_with_log_volume": 0.04, "hydrostatic_bulk_modulus_GPa": 25.7}, "structure": {"cell": {"a": 7.095, "c": 11.077}, "sites": [["Cs", "4d", 0, 0.5, 0.25], ["Ni", "2a", 0, 0, 0], ["Ni", "2b", 0, 0, 0.5], ["C", "8h", 0.1825, 0.1825, 0], ["N", "8h", 0.2983, 0.2983, 0], ["Cl", "4e", 0, 0, 0.2771]], "relaxed_in": "r²SCAN", "starting_structure": "a calculated one from the Open Quantum Materials Database"}, "ground_state": {"method": "r²SCAN", "program": "dft", "energy_above_hull_meV_per_atom": 149, "band_gap_eV": 2.13, "magnetic_order": "antiferromagnetic"}, "notes_on_the_results": {"notes": ["With 2% less and more volume (steps of 0.02 in ln V), and the shape and atoms relaxed, in the same magnetic order, the pressure changes by +0.57 and −0.46 GPa, which is a bulk modulus of 25.7 GPa. Each 1% of volume changes a by 0.10% and c by 0.79%.", "The r²SCAN gap changes by −71 meV when squeezed and by +74 meV when stretched, so dE/d ln V is 3.63 eV and dE/dP is −141.0 meV per GPa.", "The least direct gap changes by −58 meV when squeezed and by +61 meV when stretched, so its dE/d ln V is 2.97 eV and its dE/dP is −115.6 meV per GPa.", "The integral of the spin density's size, which is 0.16 μB per atom, changes by −0.09% when squeezed and by +0.07% when stretched, so d ln m/d ln V is 0.04.", "The remaining notes are on the crystal's structure and ground state.", "Without a U, the gap in r²SCAN of a compound with moments on an open d shell can be several times too narrow."]}, "run_times": {"this_property": ["r²SCAN relaxation in a fixed cell, 7 runs (28 atoms, 64 k-points, spin-polarised): from 35 s (1 step) to 98 s (5 steps) on 16 vCPUs (AMD EPYC), summing to 7.1 min.", "r²SCAN single point with band energies, 3 runs (28 atoms, 64 k-points, bands at 17 k-points, spin-polarised): 28 to 29 s each on 16 vCPUs (AMD EPYC), summing to 85 s.", "Together these used 2.3 vCPU-hours."]}}